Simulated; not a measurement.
{"formula": "VSi2", "space_group": "P6_422", "property": "relaxed structure and ground state", "method": {"name": "BEEF-vdW", "program": "VASP 6.6.1", "in_general": "The crystal is relaxed with density functional theory in VASP, a plane-wave PAW code, using BEEF-vdW, a nonlocal van der Waals functional that was trained on molecules, solids and surfaces, with spin. DFT starts from a learned potential's guess (PET-MAD or PET-OMat) where that lies near the starting structure, and from the starting structure too where the guess goes far. A few collinear magnetic orders are tried wherever a moment survives, and the relaxation keeps the starting symmetry unless such an order lowers it. All this is at 0 K, for perfectly ordered crystals, without zero-point energy, spin–orbit coupling or a Hubbard U. VASP gives the energies, forces and stresses, and our own optimiser moves the atoms and the cell, with the stress corrected for the finite cutoff."}, "values": {"volume_Å3_per_atom": 12.68, "density_g_per_cm3": 4.68, "formation_energy_eV_per_atom": -0.466, "band_gap_eV": 0.0, "magnetic_order": "none"}, "structure": {"cell": {"a": 4.553, "c": 6.358}, "sites": [["V", "3c", 0.5, 0, 0], ["Si", "6i", 0.1627, 0.3254, 0]], "relaxed_in": "BEEF-vdW", "starting_structure": "a measured one from the Crystallography Open Database", "before_relaxation": {"space_group": "P6_422", "cell": {"a": 4.573, "c": 6.374}, "sites": [["V", "3c", 0.5, 0, 0], ["Si", "6i", 0.1626, 0.3252, 0]]}}, "measured": ["Measured at an unlisted temperature: a = 4.573 Å and c = 6.374 Å (Materials Research Society Symposia Proceedings 646 N4.3.1, 2001; COD 1532198). The relaxed volume is 1.1% smaller. In the measured cell, the relaxed fractional coordinates put every atom within 0.01 Å of its measured place."], "notes_on_the_results": {"notes": ["Relaxed VSi₂: space group P6_422, 9 atoms in the primitive cell, 12.68 Å³ per atom, 4.68 g/cm³", "Neighbours: V has 10 Si (4 at 2.50, 4 at 2.61 and 2 at 2.66 Å) and 4 V at 3.11 Å. Si has 5 Si (2 at 2.48, 1 at 2.57 and 2 at 2.66 Å) and 5 V (2 at 2.50, 2 at 2.61 and 1 at 2.66 Å).", "Formation energy: −0.466 eV per atom, from bcc V (space group Im-3m) and Si (space group Fd-3m).", "Magnetism: no moments. No lower state came from starting with parallel spins. The first, coarse run had moments, which died in the relaxation.", "Band gap (BEEF-vdW): none, so it is a metal. The density of states at the Fermi level, averaged over about 0.1 eV, is 0.70 per eV per atom."]}, "run_times": {"this_calculation": ["VASP, BEEF-vdW single point, 4 runs (9 atoms): from 28 s (245 k-points, spin-polarised, light settings) to 59 s (567 k-points) on 16 vCPUs, summing to 2.8 min.", "The learned potential PET-OMat, finite-difference Hessian to precondition DFT's relaxation, 3 runs (9 atoms): 10 s each on 4 vCPUs (AMD EPYC), summing to 30 s.", "VASP, BEEF-vdW relaxation, 3 runs (9 atoms): from 70 s (567 k-points, 3 steps) to 4.3 min (245 k-points, spin-polarised, 4 steps) on 16 vCPUs (AMD EPYC), summing to 9.2 min.", "VASP, BEEF-vdW single point with band energies (9 atoms, 486 k-points, bands at 109 k-points): 93 s on 16 vCPUs (AMD EPYC).", "Together these used 3.7 vCPU-hours."]}}